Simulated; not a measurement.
{"formula": "Ba2Fe6O11", "space_group": "Pnnm", "property": "band gap", "method": {"name": "HSE06, without phonons or spin–orbit coupling", "program": "dft", "known_error": "In our tests on 44 magnetic insulators of 3d metals, HSE06 missed the measured gap, mostly an edge of absorption, by 0.7 eV on average, and was usually too wide."}, "notes": ["Excitations within a partly filled d shell can absorb light far below this gap.", "Coordinates of k are in the reciprocal axes of the conventional cell.", "The remaining notes are on the crystal's structure and ground state.", "r²SCAN+U can choose the wrong magnetic order, or give one to a crystal that really has none."], "caution": "The crystal's structure or ground state is in some doubt; see the notes after the results.", "structure": {"cell": {"a": 5.193, "b": 23.08, "c": 8.928}, "sites": [["Ba", "4g", -0.0318, 0.1541, 0], ["Ba", "4g", 0.3891, 0.3598, 0], ["Fe", "2a", 0, 0, 0], ["Fe", "2c", 0, 0.5, 0], ["Fe", "4e", 0, 0, 0.3317], ["Fe", "8h", 0.0082, 0.5735, 0.3222], ["Fe", "8h", 0.1145, 0.7142, 0.2062], ["O", "4g", 0.0621, 0.7038, 0], ["O", "4g", 0.3232, 0.9454, 0], ["O", "4g", 0.33, 0.545, 0], ["O", "8h", 0.0115, 0.3463, 0.3202], ["O", "8h", 0.0291, 0.2144, 0.2621], ["O", "8h", 0.1457, 0.0504, 0.1632], ["O", "8h", 0.1797, 0.4513, 0.1579]], "relaxed_in": "r²SCAN+U (U = 2.5 eV on Fe)", "starting_structure": "a measured one from the Crystallography Open Database"}, "values": {"band_gap_eV": 3.19, "gap_type": "direct", "valence_top_at": "zone-boundary point k = (0.5, 0, 0.5)", "conduction_bottom_at": "zone-boundary point k = (0.5, 0, 0.5)", "least_direct_gap_eV": 3.19, "sizes_of_the_largest_moments_within_atomic_spheres_μB": {"Fe": 4.04, "O": 0.14}}, "ground_state": {"method": "r²SCAN+U", "program": "dft", "energy_above_hull_meV_per_atom": 10, "band_gap_eV": 2.2, "magnetic_order": "antiferromagnetic"}, "notes_on_the_results": {"notes": ["The valence bands are as high at a point near k = (0.29, 0.17, 0), to within 0.01 eV.", "The remaining notes are on the crystal's structure and ground state.", "The crystal's relaxation moved far from the starting structure.", "A non-collinear magnetic order, of which none was calculated, is likely to be lower.", "In its magnetic order, a distortion shifts atoms by up to 0.03 Å, which is averaged out in the structure that is given."]}, "run_times": {"this_property": ["HSE06 single point with band energies (76 atoms, 6 k-points, bands at 2 k-points, spin-polarised): 2.3 min on 32 vCPUs (AMD EPYC)."]}}